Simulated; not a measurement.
{"formula": "AgIn2Te4", "space_group": "I-4", "property": "plasma frequency and Fermi velocity", "method": {"name": "r²SCAN+rVV10", "program": "The DFT code and BoltzTraP2 26.3.1", "known_error": "In our tests on 28 metals, its plasma frequencies missed the measured ones by 13% in the median and were mostly too high, most of all in the magnets Fe and FeSn, at 1.7 and 2.6 times the measured."}, "notes": ["BoltzTraP2 interpolated the bands from 130 irreducible k-points. The sums over the Fermi surface are at 300 K, without spin–orbit coupling. The plasma frequency is Drude's, unscreened. All electrons are taken to have one mean free path λ, which isn't calculated. Correlations that make electrons heavier are left out."], "structure": {"cell": {"a": 6.138, "c": 12.428}, "sites": [["Ag", "2a", 0, 0, 0], ["In", "2b", 0, 0, 0.5], ["In", "2c", 0, 0.5, 0.25], ["Te", "8g", 0.215, 0.2773, 0.8626]], "relaxed_in": "r²SCAN+rVV10", "starting_structure": "a calculated one from the Open Quantum Materials Database"}, "values": {"plasma_frequency_eV": 2.65, "rms_fermi_velocity_1e5_m_per_s": 3.88, "resistivity_times_mean_free_path_1e-16_ohm_m2": 28.5, "lowest_plasma_frequency_eV": 2.59, "highest_plasma_frequency_eV": 2.77, "resistivity_times_mean_free_path_along_best_axis_1e-16_ohm_m2": 27.1, "resistivity_times_mean_free_path_along_worst_axis_1e-16_ohm_m2": 29.2}, "ground_state": {"method": "r²SCAN+rVV10", "program": "dft", "energy_above_hull_meV_per_atom": 65, "magnetic_order": "none"}, "notes_on_the_results": {"notes": ["The plasma frequency is 2.59 eV in the ab plane and 2.77 along c, with a root mean square of 2.65. On their own k-mesh, these sums have 0.60 states per eV and atom at the Fermi level.", "The resistivity times λ is 29.2 × 10⁻¹⁶ Ω m² in the ab plane and 27.1 along c, with a harmonic mean of 28.5."]}, "run_times": {"this_property": ["r²SCAN+rVV10 single point with band energies, 3 runs (7 atoms, 200 k-points): from 10 s (bands at 67 k-points) to 26 s (bands at 320 k-points) on 16 vCPUs (AMD EPYC), summing to 52 s.", "BoltzTraP2, band interpolation and Boltzmann transport, 2 runs (7 atoms, 3 bands): 4 s (67 irreducible k-points) and 4 s (130 irreducible k-points) on 4 vCPUs (AMD EPYC).", "Together these used 14 vCPU-minutes."]}}